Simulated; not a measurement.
{"formula": "Na3VSi4O11·H2O", "space_group": "P-1", "property": "relaxed structure and formation energy", "method": {"name": "r²SCAN+U (U = 1 eV on V)", "program": "dft", "known_error": "On oxides and halides with a U in our tests, it missed measured formation enthalpies by 0.03 eV per atom and volumes by 1% on average. Its competing phases and elements may have used any of our builds. Put on one zero, their energies agreed within 0.13 meV per atom in nine of ten, but about one magnetic run in fifty ended in another state."}, "notes": ["The hull is built from a list of measured and predicted phases of these elements, in the same method. Most of those were relaxed by a learned potential and then loosely by DFT, which in a few left the potential's cell as it was.", "The energies of the metals with a U, and of O₂, F₂ and Cl₂, each have a shift that is fitted to measured formation enthalpies.", "A label such as Na1 counts that element's sites, in the structure's order.", "Our list of phases has no other structure of this formula, so none was compared.", "In our tests on oxides, the gap in r²SCAN with a U missed measured ones by 0.5 eV on average, and was about as often too wide as too narrow.", "r²SCAN+U can choose the wrong magnetic order, or give one to a crystal that really has none."], "caution": "Some of these results are doubtful; see the notes after them.", "structure": {"cell": {"a": 7.501, "b": 8.684, "c": 9.051, "alpha": 62.6, "beta": 83.56, "gamma": 88.32}, "sites": [["Na", "2i", 0.1324, 0.6015, 0.1761], ["Na", "2i", 0.1584, 0.1477, 0.5769], ["Na", "2i", 0.354, 0.2613, 0.8735], ["V", "1a", 0, 0, 0], ["V", "1e", 0.5, 0.5, 0], ["H", "2i", 0.2979, 0.524, 0.4636], ["H", "2i", 0.3987, 0.436, 0.3617], ["Si", "2i", 0.1019, 0.2528, 0.1709], ["Si", "2i", 0.2364, 0.9085, 0.3049], ["Si", "2i", 0.2801, 0.7092, 0.6796], ["Si", "2i", 0.3854, 0.907, 0.8461], ["O", "2i", 0.0577, 0.2128, 0.0223], ["O", "2i", 0.0696, 0.6645, 0.761], ["O", "2i", 0.1023, 0.8378, 0.2253], ["O", "2i", 0.1391, 0.0654, 0.3381], ["O", "2i", 0.2332, 0.0326, 0.8629], ["O", "2i", 0.2694, 0.3816, 0.1213], ["O", "2i", 0.2815, 0.7503, 0.484], ["O", "2i", 0.2869, 0.431, 0.434], ["O", "2i", 0.346, 0.8886, 0.6779], ["O", "2i", 0.4084, 0.5518, 0.7693], ["O", "2i", 0.4001, 0.7178, 0.9991], ["O", "2i", 0.4256, 0.9846, 0.1894]], "relaxed_in": "r²SCAN+U (U = 1 eV on V)", "before_relaxation": {"source": "a measured one from the Crystallography Open Database", "space_group": "P-1", "cell": {"a": 7.524, "b": 8.755, "c": 9.055, "alpha": 62.49, "beta": 84, "gamma": 88.69}, "sites": [["Na", "2i", 0.1319, 0.6044, 0.1734], ["Na", "2i", 0.1592, 0.1459, 0.5724], ["Na", "2i", 0.3562, 0.2645, 0.8609], ["V", "1a", 0, 0, 0], ["V", "1e", 0.5, 0.5, 0], ["H", "2i", 0.3287, 0.3924, 0.5524], ["H", "2i", 0.3952, 0.4533, 0.3682], ["Si", "2i", 0.1054, 0.2539, 0.1685], ["Si", "2i", 0.2374, 0.9091, 0.3049], ["Si", "2i", 0.277, 0.7104, 0.6812], ["Si", "2i", 0.3852, 0.9075, 0.8458], ["O", "2i", 0.0681, 0.2135, 0.0191], ["O", "2i", 0.0681, 0.6676, 0.7637], ["O", "2i", 0.1024, 0.8407, 0.2222], ["O", "2i", 0.1438, 0.0671, 0.3349], ["O", "2i", 0.2325, 0.0284, 0.8645], ["O", "2i", 0.2694, 0.3843, 0.1245], ["O", "2i", 0.2752, 0.7511, 0.4856], ["O", "2i", 0.2917, 0.427, 0.445], ["O", "2i", 0.3466, 0.8878, 0.6782], ["O", "2i", 0.4037, 0.5544, 0.7717], ["O", "2i", 0.4037, 0.7194, 0.9993], ["O", "2i", 0.4292, 0.9783, 0.195]]}}, "values": {"formation_energy_eV_per_atom": -2.603, "energy_above_hull_meV_per_atom": 4, "band_gap_eV": 1.73, "gap_is_direct": true, "least_direct_gap_eV": 1.73, "density_g_per_cm3": 2.72, "volume_Å3_per_atom": 11.82, "magnetic_order": "ferromagnetic", "kind_of_order_is_decided_in_this_method": false, "net_moment_μB_per_formula_unit": 2.0, "dimensions_of_bonding": 3, "is_polar": false, "nearest_neighbours_Å": {"H–O": 0.97, "Si–O": 1.59, "V–O": 1.97, "Na–O": 2.25}, "neighbours": {"Na1": "6 O at 2.29 to 2.60 Å", "Na2": "6 O at 2.36 to 2.75 Å", "Na3": "7 O (4 at 2.25 to 2.41 and 3 at 2.86 to 2.88 Å)", "V1 and V2": "6 O at 1.97 to 2.11 Å [VO₆ octahedron, angles 86 to 94°]", "H1": "1 O at 0.97 Å, facing 1 O at 2.06 Å (O–H···O 167°)", "H2": "1 O at 0.99 Å, facing 1 O at 1.74 Å (O–H···O 179°)", "Si1, Si2, Si3 and Si4": "4 O at 1.59 to 1.68 Å [SiO₄ tetrahedron, angles 104 to 119°]", "O1, O3, O5 and O11": "1 Si at 1.59 to 1.61 Å, 1 V at 1.97 to 2.09 Å and 2 Na at 2.25 to 2.54 Å", "O2 and O9": "2 Si at 1.64 to 1.66 Å (125 to 141° apart) and 1 Na at 2.47 to 2.60 Å", "O4": "2 Si at 1.66 and 1.68 Å (118° apart) and 2 Na at 2.59 and 2.75 Å", "O6": "1 Si at 1.59 Å, 1 V at 1.97 Å (Si–O–V 157°) and 2 Na at 2.36 and 2.88 Å", "O7": "2 Si at 1.64 Å (139° apart)", "O8": "2 H at 0.97 and 0.99 Å (106° apart) and 2 Na at 2.36 and 2.51 Å (Na–O–Na 109°)", "O10": "1 Si at 1.59 Å, 1 V at 2.11 Å and 1 Na at 2.28 Å", "O12": "2 Si at 1.62 and 1.64 Å (148° apart) and 2 Na at 2.86 and 2.88 Å"}, "shortest_distances_of_other_pairs_Å": {"Si–Si": 2.86, "Na–Si": 3.01, "Na–V": 3.07, "V–Si": 3.22, "Na–Na": 3.71}, "lowest_mixture_of_other_formulas": [{"formula": "NaVSi2O6", "space_group": "C2/c", "share_of_atoms": 0.455, "formation_energy_eV_per_atom": -2.876}, {"formula": "Na2Si2O5", "space_group": "P2_1/c", "share_of_atoms": 0.315, "formation_energy_eV_per_atom": -2.81, "structure_is_from": "the Materials Project"}, {"formula": "Na2SiO2(OH)2·4H2O", "space_group": "P-1", "share_of_atoms": 0.147, "formation_energy_eV_per_atom": -1.543, "structure_is_from": "the Materials Project"}, {"formula": "NaSi2O4(OH)·H2O", "space_group": "Fdd2", "share_of_atoms": 0.084, "formation_energy_eV_per_atom": -2.253, "structure_is_from": "the Materials Project"}], "energy_above_that_mixture_meV_per_atom": 4}, "measured": ["The calculation began from the structure of COD 1531542 (Huang et al., Solid State Sciences 4, 1193, 2002).", "Measured: volume 11.95 Å³/atom (diffraction)."], "notes_on_the_results": {"notes": ["DFT reaches this structure both by itself and after a learned potential has taken the relaxation's first steps. No distortion of lower symmetry was looked for, except any that an order of spins or orbitals brings, so the crystal may be unstable against one.", "The lowest orders that were compared lie within 1 meV per magnetic atom of each other, so in this method the crystal would order only below about 10 K, if at all, unless other pairs of spins couple more strongly.", "Through its 6 O, Na1 shares edges with 2 V and 1 Si, and corners with 5 Na (Na–O–Na 106 to 145°) and 4 Si. Through its 6 O, Na2 shares edges with 1 Na, 1 V and 2 Si, and corners with 3 Na (Na–O–Na 104 to 121°) and 4 Si. Through its 7 O, Na3 shares a face with 1 V, edges with 1 Na, 1 V and 3 Si, and corners with 4 Na and 3 Si. Through its 6 O, V1 shares edges with 6 Na, and corners with 6 Si. Through its 6 O, V2 shares faces with 2 Na, edges with 2 Na, and corners with 6 Si. Through its 4 O, each Si shares edges with 0 to 3 Na, and corners with 1 to 4 Na, 1 to 2 V and 2 to 3 Si (Si–O–Si 118 to 148°).", "The formation energy is relative to bcc Na, V's fitted energy, H₂ molecules, diamond Si and O₂'s fitted energy.", "The relaxed crystal is itself among the listed phases, one from the Materials Project, and the Materials Project or the COD lists a sample in its space group.", "The magnetic order is undecided, since the lowest states are too close to rank with confidence.", "Occupations of the d shells' natural orbitals, out of 1 for each spin, with U = 1 eV on V: V1, majority 0.99 × 2, 0.25, 0.20, 0.13 and minority 0.21, 0.19, 0.10, 0.07, 0.06; V2, majority 0.99 × 2, 0.25, 0.19, 0.13 and minority 0.21, 0.18, 0.10, 0.07, 0.06.", "The electrons with a U may settle in several states, and this is the lowest that a search found in this cell.", "The band gap is direct, at a point near k = (−0.3, 0.17, 0.47). Both edges of the gap belong to the majority spin. The valence bands are as high at the zone-boundary point k = (0.5, 0, 0.5), to within 0.01 eV. The conduction bands are as low at the zone-boundary point k = (0, 0, 0.5), to within 0.01 eV. Here k is in the reciprocal axes of the conventional cell."]}, "run_times": {"relaxation_and_ground_state": ["The learned potential PET-OMat, first guess at the structure, which DFT may not use (44 atoms): 16 s on 4 vCPUs (AMD EPYC).", "r²SCAN+U single point, 24 runs: from 9 s (44 atoms, 18 k-points, light settings) to 3.5 min (88 atoms, 48 k-points, spin-polarised) on 16 vCPUs, summing to 20 min.", "r²SCAN+U search for the lowest filling of the orbitals, 3 runs (44 atoms, 8 k-points, spin-polarised, light settings): 33 s to 1.8 min each on 16 vCPUs (Intel Xeon), summing to 3.8 min.", "r²SCAN+U relaxation, 2 runs (44 atoms, spin-polarised, 9 steps): 62 s (18 k-points) and 1.9 min (3×3×3 k-mesh) on 16 vCPUs (Intel Xeon).", "r²SCAN+U single point with band energies, 2 runs (44 atoms, 96 k-points, spin-polarised): 2.1 min (bands at 45 k-points) and 3.1 min (bands at 107 k-points) on 16 vCPUs (Intel Xeon).", "Together these used 8.5 vCPU-hours."]}}